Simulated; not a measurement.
{"formula": "C14H16FN5O3", "space_group": "P-1", "property": "electric field gradients and quadrupole couplings", "method": {"name": "r²SCAN+rVV10", "program": "dft", "known_error": "In our tests on 74 crystals, 83 quadrupole couplings of various elements lay typically 10% from the measured ones, and within 25% four times in five, though small ones can be far off."}, "notes": ["The gradients are for atoms at rest. Vzz is the tensor's principal value of largest size. A coupling is the size of eQVzz/h, for the isotope's tabulated quadrupole moment Q (Stone, IAEA, INDC(NDS)-0833, 2021). A site's number counts its element's sites in the structure's order.", "Our tests had no ²H, and no ¹⁴N in a molecule. Where water or a CH₃, NH₃ or NH₄ group turns, a measured coupling is an average, and can be far smaller.", "The remaining notes are on the crystal's structure and ground state.", "In a crystal of molecules, the gap in r²SCAN+rVV10 was typically 35 to 45% narrower than by G₀W₀ in our tests."], "caution": "Some of these results are doubtful; see the notes after them.", "structure": {"cell": {"a": 7.853, "b": 10.095, "c": 10.482, "alpha": 60.92, "beta": 69.55, "gamma": 72.77}, "sites": [["C", "2i", 0.0651, 0.1758, 0.1889], ["C", "2i", 0.0785, 0.2459, 0.2723], ["C", "2i", 0.1383, 0.2454, 0.032], ["C", "2i", 0.1656, 0.3749, 0.204], ["C", "2i", 0.1913, 0.7578, 0.5361], ["C", "2i", 0.1818, 0.3513, 0.4471], ["C", "2i", 0.2162, 0.3755, 0.9621], ["C", "2i", 0.2305, 0.444, 0.0454], ["C", "2i", 0.2505, 0.5752, 0.2142], ["C", "2i", 0.3052, 0.5871, 0.966], ["C", "2i", 0.3022, 0.6545, 0.0607], ["C", "2i", 0.3264, 0.2157, 0.4934], ["C", "2i", 0.3235, 0.357, 0.5091], ["C", "2i", 0.3681, 0.8001, 0.0048], ["H", "2i", 0.0447, 0.3403, 0.5201], ["H", "2i", 0.083, 0.0104, 0.8656], ["H", "2i", 0.0459, 0.9954, 0.6212], ["H", "2i", 0.1265, 0.9166, 0.1635], ["H", "2i", 0.2024, 0.6429, 0.545], ["H", "2i", 0.2474, 0.8353, 0.4202], ["H", "2i", 0.2667, 0.4284, 0.8408], ["H", "2i", 0.2646, 0.7504, 0.6112], ["H", "2i", 0.263, 0.621, 0.2843], ["H", "2i", 0.2805, 0.1152, 0.5922], ["H", "2i", 0.2747, 0.3554, 0.6202], ["H", "2i", 0.4235, 0.8216, 0.794], ["H", "2i", 0.4204, 0.1012, 0.7428], ["H", "2i", 0.4356, 0.1967, 0.4039], ["H", "2i", 0.4328, 0.424, 0.4324], ["H", "2i", 0.4626, -0.0132, 0.1302], ["O", "2i", -0.0001, 0.1798, 0.4243], ["O", "2i", 0.3669, 0.6447, 0.8258], ["O", "2i", 0.3778, 0.8474, 0.0917], ["N", "2i", 0.0084, 0.0566, 0.7878], ["N", "2i", 0.0261, 0.9477, 0.7346], ["N", "2i", 0.1897, 0.4396, 0.2871], ["N", "2i", 0.4161, 0.8785, 0.8546], ["N", "2i", 0.5095, 1.0045, 0.7862], ["F", "2i", 0.1251, 0.1856, 0.9452]], "relaxed_in": "r²SCAN+rVV10", "starting_structure": "a measured one from the Crystallography Open Database"}, "values": {"sites": {"C1": {"Vzz_1e21_V_per_m2": -2.02, "asymmetry": 0.85}, "C2": {"Vzz_1e21_V_per_m2": 2.75, "asymmetry": 0.35}, "C3": {"Vzz_1e21_V_per_m2": 4.53, "asymmetry": 0.58}, "C4": {"Vzz_1e21_V_per_m2": -2.46, "asymmetry": 0.3}, "C5": {"Vzz_1e21_V_per_m2": 4.87, "asymmetry": 0.18}, "C6": {"Vzz_1e21_V_per_m2": 3.96, "asymmetry": 0.57}, "C7": {"Vzz_1e21_V_per_m2": 2.3, "asymmetry": 0.05}, "C8": {"Vzz_1e21_V_per_m2": 1.23, "asymmetry": 0.43}, "C9": {"Vzz_1e21_V_per_m2": -3.37, "asymmetry": 0.81}, "C10": {"Vzz_1e21_V_per_m2": 3.68, "asymmetry": 0.34}, "C11": {"Vzz_1e21_V_per_m2": -0.7, "asymmetry": 0.76}, "C12": {"Vzz_1e21_V_per_m2": 1.92, "asymmetry": 0.32}, "C13": {"Vzz_1e21_V_per_m2": 1.78, "asymmetry": 0.08}, "C14": {"Vzz_1e21_V_per_m2": 2.91, "asymmetry": 0.43}, "H1": {"Vzz_1e21_V_per_m2": 2.87, "asymmetry": 0.12, "isotope": "2H", "quadrupole_coupling_size_MHz": 0.198, "highest_NQR_line_MHz": 0.155}, "H2": {"Vzz_1e21_V_per_m2": 3.62, "asymmetry": 0.17, "isotope": "2H", "quadrupole_coupling_size_MHz": 0.25, "highest_NQR_line_MHz": 0.198}, "H3": {"Vzz_1e21_V_per_m2": 3.36, "asymmetry": 0.2, "isotope": "2H", "quadrupole_coupling_size_MHz": 0.232, "highest_NQR_line_MHz": 0.186}, "H4": {"Vzz_1e21_V_per_m2": 3.13, "asymmetry": 0.21, "isotope": "2H", "quadrupole_coupling_size_MHz": 0.216, "highest_NQR_line_MHz": 0.173}, "H5": {"Vzz_1e21_V_per_m2": 2.69, "asymmetry": 0.1, "isotope": "2H", "quadrupole_coupling_size_MHz": 0.186, "highest_NQR_line_MHz": 0.144}, "H6": {"Vzz_1e21_V_per_m2": 2.67, "asymmetry": 0.11, "isotope": "2H", "quadrupole_coupling_size_MHz": 0.184, "highest_NQR_line_MHz": 0.143}, "H7": {"Vzz_1e21_V_per_m2": 2.91, "asymmetry": 0.05, "isotope": "2H", "quadrupole_coupling_size_MHz": 0.201, "highest_NQR_line_MHz": 0.154}, "H8": {"Vzz_1e21_V_per_m2": 2.61, "asymmetry": 0.11, "isotope": "2H", "quadrupole_coupling_size_MHz": 0.18, "highest_NQR_line_MHz": 0.14}, "H9": {"Vzz_1e21_V_per_m2": 2.82, "asymmetry": 0.05, "isotope": "2H", "quadrupole_coupling_size_MHz": 0.195, "highest_NQR_line_MHz": 0.149}, "H10": {"Vzz_1e21_V_per_m2": 2.92, "asymmetry": 0.03, "isotope": "2H", "quadrupole_coupling_size_MHz": 0.202, "highest_NQR_line_MHz": 0.153}, "H11": {"Vzz_1e21_V_per_m2": 2.89, "asymmetry": 0.05, "isotope": "2H", "quadrupole_coupling_size_MHz": 0.2, "highest_NQR_line_MHz": 0.152}, "H12": {"Vzz_1e21_V_per_m2": 3.03, "asymmetry": 0.2, "isotope": "2H", "quadrupole_coupling_size_MHz": 0.209, "highest_NQR_line_MHz": 0.168}, "H13": {"Vzz_1e21_V_per_m2": 3.57, "asymmetry": 0.17, "isotope": "2H", "quadrupole_coupling_size_MHz": 0.247, "highest_NQR_line_MHz": 0.196}, "H14": {"Vzz_1e21_V_per_m2": 2.98, "asymmetry": 0.05, "isotope": "2H", "quadrupole_coupling_size_MHz": 0.206, "highest_NQR_line_MHz": 0.157}, "H15": {"Vzz_1e21_V_per_m2": 2.91, "asymmetry": 0.05, "isotope": "2H", "quadrupole_coupling_size_MHz": 0.201, "highest_NQR_line_MHz": 0.153}, "H16": {"Vzz_1e21_V_per_m2": 3.18, "asymmetry": 0.17, "isotope": "2H", "quadrupole_coupling_size_MHz": 0.22, "highest_NQR_line_MHz": 0.174}, "O1": {"Vzz_1e21_V_per_m2": -19.9, "asymmetry": 0.86, "isotope": "17O", "quadrupole_coupling_size_MHz": 12.3, "highest_NQR_line_MHz": 3.33}, "O2": {"Vzz_1e21_V_per_m2": -14.4, "asymmetry": 0.4, "isotope": "17O", "quadrupole_coupling_size_MHz": 8.93, "highest_NQR_line_MHz": 2.6}, "O3": {"Vzz_1e21_V_per_m2": -13.2, "asymmetry": 0.63, "isotope": "17O", "quadrupole_coupling_size_MHz": 8.16, "highest_NQR_line_MHz": 2.29}, "N1": {"Vzz_1e21_V_per_m2": -12.3, "asymmetry": 0.77, "Vzz_axis": "at 68° to the line to its nearest atom, an H", "isotope": "14N", "quadrupole_coupling_size_MHz": 6.06, "highest_NQR_line_MHz": 5.71}, "N2": {"Vzz_1e21_V_per_m2": -11.4, "asymmetry": 0.54, "Vzz_axis": "at 77° to the line to its nearest atom, an H", "isotope": "14N", "quadrupole_coupling_size_MHz": 5.62, "highest_NQR_line_MHz": 4.97}, "N3": {"Vzz_1e21_V_per_m2": -6.75, "asymmetry": 0.16, "Vzz_axis": "at 85° to its shortest bond (to C)", "isotope": "14N", "quadrupole_coupling_size_MHz": 3.34, "highest_NQR_line_MHz": 2.64}, "N4": {"Vzz_1e21_V_per_m2": -8.24, "asymmetry": 0.84, "Vzz_axis": "at 83° to the line to its nearest atom, an H", "isotope": "14N", "quadrupole_coupling_size_MHz": 4.07, "highest_NQR_line_MHz": 3.91}, "N5": {"Vzz_1e21_V_per_m2": -11.3, "asymmetry": 0.85, "Vzz_axis": "at 57° to the line to its nearest atom, an H", "isotope": "14N", "quadrupole_coupling_size_MHz": 5.57, "highest_NQR_line_MHz": 5.36}, "F": {"Vzz_1e21_V_per_m2": 27.9, "asymmetry": 0.13}}}, "ground_state": {"method": "r²SCAN+rVV10", "program": "dft", "energy_above_hull_meV_per_atom": 309, "magnetic_order": "none"}, "notes_on_the_results": {"notes": ["By Löwdin's projections, N1's p orbital along the axis of Vzz holds 1.80 electrons, and the two across it 1.17 each on average; N2's p orbital along the axis of Vzz holds 1.68 electrons, and the two across it 1.16 each on average; N5's p orbital along the axis of Vzz holds 1.76 electrons, and the two across it 1.17 each on average. These counts move charge from anions to cations, so they compare only between sites with like neighbours, and to about 0.03 electron. In our tests such counts followed large changes of a gradient, but not always those of about 10%.", "Where the asymmetry is near 1, Vzz's sign and axis say little.", "The remaining notes are on the crystal's structure and ground state.", "Its volume ends 7% smaller than in the measured structure from which it began. The calculation leaves out thermal and zero-point expansion."]}, "run_times": {"this_property": ["r²SCAN+rVV10 single point with electric field gradients (78 atoms, 64 k-points): 89 s on 16 vCPUs (Intel Xeon).", "r²SCAN+rVV10 single point (78 atoms, 64 k-points): 39 s on 16 vCPUs (AMD EPYC).", "Together these used 34 vCPU-minutes."]}}